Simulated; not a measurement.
{"formula": "SrAgSi", "space_group": "I-4m2", "property": "plasma frequency and Fermi velocity", "method": {"name": "r²SCAN", "program": "The DFT code and BoltzTraP2 26.3.1", "known_error": "In our tests on 28 metals, its plasma frequencies missed the measured ones by 13% in the median and were mostly too high, most of all in the magnets Fe and FeSn, at 1.7 and 2.6 times the measured."}, "notes": ["BoltzTraP2 interpolated the bands from 161 irreducible k-points. The sums over the Fermi surface are at 300 K, without spin–orbit coupling. The plasma frequency is Drude's, unscreened. All electrons are taken to have one mean free path λ, which isn't calculated. Correlations that make electrons heavier are left out."], "values": {"plasma_frequency_eV": 2.86, "rms_fermi_velocity_1e5_m_per_s": 3.08, "resistivity_times_mean_free_path_1e-16_ohm_m2": 24.8, "lowest_plasma_frequency_eV": 2.63, "highest_plasma_frequency_eV": 3.27, "resistivity_times_mean_free_path_along_best_axis_1e-16_ohm_m2": 23.7, "resistivity_times_mean_free_path_along_worst_axis_1e-16_ohm_m2": 25.3}, "structure": {"cell": {"a": 4.459, "c": 15.17}, "sites": [["Sr", "2a", 0, 0, 0], ["Sr", "2c", 0, 0.5, 0.25], ["Ag", "4e", 0, 0, 0.4088], ["Si", "4f", 0, 0.5, 0.6731]], "relaxed_in": "r²SCAN", "starting_structure": "a calculated one from the Alexandria database"}, "ground_state": {"method": "r²SCAN", "program": "dft", "energy_above_hull_meV_per_atom": 88, "magnetic_order": "none"}, "notes_on_the_results": {"notes": ["The plasma frequency is 2.63 eV in the ab plane and 3.27 along c, with a root mean square of 2.86. On their own k-mesh, these sums have 0.83 states per eV and atom at the Fermi level.", "The resistivity times λ is 25.3 × 10⁻¹⁶ Ω m² in the ab plane and 23.7 along c, with a harmonic mean of 24.8."]}, "run_times": {"this_property": ["r²SCAN single point with band energies, 2 runs (6 atoms, 400 k-points): 14 s (bands at 60 k-points) and 18 s (bands at 161 k-points) on 4 vCPUs (AMD EPYC).", "r²SCAN single point with band energies (6 atoms, 400 k-points, bands at 320 k-points): 13 s on 16 vCPUs (Intel Xeon).", "BoltzTraP2, band interpolation and Boltzmann transport, 2 runs (6 atoms, 4 bands): 5 s (60 irreducible k-points) and 5 s (161 irreducible k-points) on 4 vCPUs (Intel Xeon).", "Together these used 6.3 vCPU-minutes."]}}